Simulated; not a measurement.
{"formula": "La2Si3O9", "space_group": "P6_3/m", "property": "Seebeck coefficient against doping and temperature", "of": {"carriers": "holes"}, "method": {"name": "Boltzmann equation at a constant relaxation time, on HSE06's bands with spin–orbit coupling, as our own script fitted them to its levels and r²SCAN's", "program": "The DFT code and BoltzTraP2 26.3.1", "known_error": "In our only tests with gaps over 1 eV in r²SCAN, on three oxides and TiCoSb, whose gaps reach 2.2 eV, it fell short of all 14 measured coefficients, typically by a third. Our checks add no k-points between the lines that a note describes, so a value can occasionally be off by several times what they show, above all where many bands cross near an edge, as in a supercell."}, "notes": ["Each mass is that of one parabolic band with as many holes and the same conductivity or Seebeck coefficient.", "The values without an axis are for grains of all orientations side by side.", "While one sign of carrier conducts, the coefficient depends on how the relaxation time changes with energy, and not on its length. The second set of values has scattering in proportion to the density of states, which in doped crystals missed measurements by more, nearly always falling short, and sometimes had the wrong sign.", "Doping only moves the Fermi level in the static crystal's bands, which is crude at 10²¹ per cm³. Phonon drag and polarons are left out, and whether the crystal can be so doped or so heated isn't calculated.", "The remaining notes are on the crystal's structure and ground state.", "The gap in r²SCAN is typically 20 to 30% too narrow, by our tests."], "caution": "Some of these results are doubtful; see the notes after them.", "structure": {"cell": {"a": 6.786, "c": 10.161}, "sites": [["La", "4f", "1/3", "2/3", 0.0272], ["Si", "6h", 0.2738, 0.0398, 0.25], ["O", "6h", 0.0338, 0.7938, 0.25], ["O", "12i", 0.0419, 0.6362, 0.6175]], "relaxed_in": "r²SCAN", "starting_structure": "a calculated one from the Materials Project"}, "values": {"net_doping_per_cm3": [1e+18, 1e+19, 1e+20, 1e+21], "seebeck_coefficient_microvolt_per_K": {"300 K": [697, 499, 302, 114], "600 K": [757, 559, 361, 163], "900 K": [789, 591, 392, 194]}, "seebeck_coefficient_with_scattering_by_density_of_states_microvolt_per_K": {"300 K": [667, 470, 276, null], "600 K": [740, 541, 344, 147], "900 K": [768, 569, 370, 170]}, "seebeck_coefficient_by_axis_microvolt_per_K": {"a": {"300 K": [672, 474, 277, 90], "600 K": [743, 545, 347, 157], "900 K": [797, 598, 401, 210]}, "c": {"300 K": [709, 511, 313, 122], "600 K": [762, 564, 366, 165], "900 K": [786, 588, 389, null]}}, "conductivity_over_relaxation_time_1e18_per_ohm_m_s": {"300 K": [0.0078, 0.078, 0.77, 6.9], "600 K": [0.0064, 0.064, 0.64, 5.9], "900 K": [0.0051, 0.051, 0.51, 4.7]}, "conductivity_over_relaxation_time_by_axis_1e18_per_ohm_m_s": {"a": {"300 K": [0.0037, 0.037, 0.36, 2.7], "600 K": [0.0026, 0.026, 0.25, 2.1], "900 K": [0.002, 0.02, 0.2, 1.8]}, "c": {"300 K": [0.016, 0.16, 1.6, 15], "600 K": [0.014, 0.14, 1.4, 13], "900 K": [0.011, 0.11, 1.1, null]}}, "fermi_level_below_the_valence_band_top_eV": {"300 K": [-0.15, -0.09, -0.03, 0.06], "600 K": [-0.35, -0.23, -0.11, 0.03], "900 K": [-0.57, -0.39, -0.21, -0.02]}, "conductivity_mass_in_electron_masses": {"300 K": [3.6, 3.6, 3.7, 4.1], "600 K": [4.4, 4.4, 4.4, 4.8], "900 K": [5.5, 5.5, 5.5, 6.0]}, "seebeck_mass_in_electron_masses": {"300 K": [4.8, 4.8, 4.8, 4.2], "600 K": [3.9, 3.9, 3.8, 3.5], "900 K": [3.3, 3.3, 3.3, 3.0]}, "highest_power_factor_over_relaxation_time_1e10_W_per_m_K2_s": {"300 K": 10, "600 K": 16, "900 K": 18}, "doping_at_that_power_factor_per_cm3": {"300 K": 5e+20, "600 K": 8e+20, "900 K": 1e+21}, "seebeck_coefficient_at_that_power_factor_microvolt_per_K": {"300 K": 172, "600 K": 183, "900 K": 194}, "gap_of_these_bands_eV": 6.11}, "ground_state": {"method": "r²SCAN", "program": "dft", "energy_above_hull_meV_per_atom": 43, "magnetic_order": "none"}, "notes_on_the_results": {"notes": ["The bands are r²SCAN's, corrected by a fit to HSE06's own levels at 36 k-points. Near the edges the fit misses a point that is left out of it by about 5 meV, on average.", "The bands have a gap of 6.11 eV, against a gap of 4.91 eV in r²SCAN with spin–orbit coupling. HSE06 places f bands only roughly, so these results would be unreliable if the narrow f bands of La lay near a band edge, which this calculation doesn't tell.", "Within 0.3 eV of their top, the valence bands have maxima at K (2 valleys), at a point near k = (0.1, 0.17, 0) (6 valleys, 0.20 eV lower) and at A (one valley, 0.29 eV lower). Here k is in the reciprocal axes of the conventional cell. Valleys with a barrier of under 15 meV between them count as one. Where two bands cross, the interpolation can make the crossing look like a valley.", "The sums count the calculated bands' states within 1.2 eV of the band edges, with BoltzTraP2's limit on the Fermi function's argument (fd._FD_XMAX) set to 60. For the second set, our script finds the mean squared velocity at each energy in bins of 0.005 meV, on up to eight randomly shifted k-meshes.", "BoltzTraP2 interpolated the bands from 234 k-points that symmetry leaves distinct, and misses further points near the edges by about 1 meV. The crystal's lattice planes lie up to 10.2 Å apart, so each k-point near a band edge was put on a line of 16 across the zone, at right angles to those planes. As a check, the sums were repeated with lines of half as many, and with a Fourier series that is smoother from one line to the next, each time with other random shifts. That changes the given tables of Seebeck coefficients and conductivities by 5% or less, with a coefficient's size taken as at least 86 μV/K and at most 500. Any that it changes by over 5%, or doesn't give, is null, as is an axis's coefficient wherever its conductivity is. So is any mass or power factor that rests on one, or itself changes by over 10%, or whose best doping isn't settled.", "The highest power factor is sought among the dopings of 10¹⁷ to 10²¹ per cm³ that give the coefficient the carriers' own sign, and leave the Fermi level within 0.5 eV of the gap. At 900 K it is still rising at one of those limits.", "The remaining notes are on the crystal's structure and ground state.", "Learned potentials relaxed some other structures of this formula and put them higher, and DFT didn't calculate them, so one may still be lower."]}, "run_times": {"this_property": ["r²SCAN+SOC single point with band energies, 5 runs (28 atoms, 48 k-points): from 18 s (bands at 6 k-points) to 53 s (bands at 48 k-points) on 16 vCPUs (AMD EPYC), summing to 2.9 min.", "Gaussian-process model of a hybrid's correction to the bands, 3 runs: 1 to 2 s each on 4 vCPUs (AMD EPYC), summing to 5 s.", "HSE06+SOC single point with band energies, 5 runs (28 atoms, 18 k-points, bands at 6 k-points, light settings): 1.9 to 2.1 min each on 32 vCPUs (AMD EPYC), summing to 9.8 min.", "r²SCAN+SOC single point with band energies, 3 runs (28 atoms, 48 k-points): from 47 s (bands at 48 k-points) to 4.8 min (bands at 49 k-points) on 16 vCPUs (Intel Xeon), summing to 7.4 min.", "BoltzTraP2, band interpolation and Boltzmann transport, 3 runs (28 atoms, 17 bands): from 20 s (130 irreducible k-points) to 23 s (234 irreducible k-points) on 4 vCPUs (AMD EPYC), summing to 66 s.", "BoltzTraP2, band interpolation and search for valleys (28 atoms, 17 bands, 95 irreducible k-points): 2 s on 4 vCPUs (AMD EPYC).", "Together these used 8.1 vCPU-hours."]}}